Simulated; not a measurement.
{"formula": "Ti4Zn5Ga", "space_group": "C2/m", "property": "magnetic moments under pressure", "method": {"name": "r²SCAN, from cells of slightly less and more volume with the shape and atoms relaxed, at 0 K", "program": "dft", "known_error": "In our tests of r²SCAN on three strongly magnetic metals, the net moment's fall with pressure was within 12% of the measured one in two of them, but three times too small in YFe₂, and in 29 crystals whose d ln m/d ln V was 1 or more, another meta-GGA found no magnetic order in half, and typically differed by a factor of two in the rest."}, "notes": ["The remaining notes are on the crystal's structure and ground state.", "r²SCAN can give a metal moments that are too large, or that the real one lacks, and can choose the wrong order."], "values": {"log_moment_slope_with_log_volume": 1.21, "hydrostatic_bulk_modulus_GPa": 112}, "structure": {"cell": {"a": 14.275, "b": 3.899, "c": 5.599, "beta": 102.92}, "sites": [["Ti", "4i", 0.203, 0, 0.6083], ["Ti", "4i", 0.4004, 0, 0.2083], ["Zn", "2a", 0, 0, 0], ["Zn", "4i", 0.1982, 0, 0.0988], ["Zn", "4i", 0.3999, 0, 0.7073], ["Ga", "2c", 0, 0, 0.5]], "relaxed_in": "r²SCAN", "starting_structure": "a calculated one from the Alexandria database"}, "ground_state": {"method": "r²SCAN", "program": "dft", "energy_above_hull_meV_per_atom": 74, "magnetic_order": "antiferromagnetic"}, "notes_on_the_results": {"notes": ["With 2% less and more volume (steps of 0.02 in ln V), and the shape and atoms relaxed, in the same magnetic order, the pressure changes by +2.33 and −2.13 GPa, which is a bulk modulus of 112 GPa. Each 1% of volume changes a by 0.33%, b by 0.31% and c by 0.34%, and the angles too.", "The integral of the spin density's size, which is 0.37 μB per atom, changes by −2.35% when squeezed and by +2.48% when stretched, so d ln m/d ln V is 1.21."]}, "run_times": {"this_property": ["r²SCAN relaxation in a fixed cell, 9 runs (20 atoms, 324 k-points, spin-polarised): from 80 s (1 step) to 3.8 min (3 steps) on 16 vCPUs (Intel Xeon), summing to 18 min."]}}